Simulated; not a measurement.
{"formula": "Ti2PdCu", "space_group": "P4/mmm", "property": "optical response and colour of a metal", "method": {"name": "r²SCAN", "program": "dft", "known_error": "In our tests on 21 metals, its reflectance near 633 nm missed the measured one by 4 percentage points in the median, but by 19 to 28 in copper, TiN and AuAl₂, and in an earlier test by 38 in VN."}, "notes": ["The spectrum is that of independent particles, without local fields or spin–orbit coupling. The free electrons' damping isn't calculated, but taken as 0.1 eV. The transitions between bands are smeared by 0.1 eV, and their lifetimes, which would smooth peaks and dips, are left out.", "A reflectance is a flat surface's at normal incidence, and the colour is that of its mirror reflection in daylight. They and ε are means over polarisations. The film is free-standing and has that mean ε, and the sunlight is AM1.5G. The sphere is far smaller than the wavelength, and a value for a range is a mean over photon energy.", "r²SCAN puts the filled d bands of Cu too high, so any transitions from them begin too low, in a true metal by some tenths of an eV. These are the figures of the magnetic order that is given, and can change much with that order. The plasma energy and colour can be far off if the moments are false.", "The lowest plasmon is taken as the first energy at which ε₁ rises through zero with an ε₂ under 2, or under 5 if that zero is sharp. The strongest peak of energy loss can lie far higher. Over 8 eV ε₁ often grazes zero, so the plasmon can be many eV wide, and another zero could have counted. Its energy hasn't been tested against measurement.", "The remaining notes are on the crystal's structure and ground state.", "r²SCAN can give a metal moments that are too large, or that the real one lacks, and can choose the wrong order."], "structure": {"cell": {"a": 3.903, "c": 3.885}, "sites": [["Ti", "2e", 0, 0.5, 0.5], ["Pd", "1a", 0, 0, 0], ["Cu", "1c", 0.5, 0.5, 0]], "relaxed_in": "r²SCAN", "starting_structure": "a calculated one from the Alexandria database"}, "values": {"unscreened_plasma_energy_of_free_electrons_eV": 5.18, "least_unscreened_plasma_energy_over_polarisations_eV": 5.1, "polarisation_of_plasmon_and_onset": "none, as they are those of the mean ε", "lowest_plasmon_eV": 12.85, "interband_onset_eV": null, "reflectance_percent": {"450 nm": 47, "550 nm": 48, "633 nm": 53, "650 nm": 56}, "permittivity_at_633_nm": {"ε1": -4.0, "ε2": 13}, "interband_ε2": {"0.5 eV": 73, "0.75 eV": 39, "1 eV": 32, "1.25 eV": 24, "1.5 eV": 18, "2 eV": 12, "3 eV": 13, "5 eV": 9.8}, "plasmonic_quality_−ε1/ε2_at_633_nm": 0.32, "colour_CIELAB": {"L*": 75, "a*": 2, "b*": 2, "C*": 3}, "sunlight_absorbed_by_an_opaque_piece_percent": 37, "daylight_through_a_10_nm_film_percent": 32, "width_of_hyperbolic_range_eV": 0.0, "absorption_of_a_small_sphere_in_water_um2_per_um3": {"400 to 700 nm": 19, "700 to 1350 nm": 5.6}, "mean_interband_ε2_from_800_to_2500_nm": 34}, "ground_state": {"method": "r²SCAN", "program": "dft", "energy_above_hull_meV_per_atom": 72, "magnetic_order": "antiferromagnetic"}, "notes_on_the_results": {"notes": ["The free electrons' plasma energy is 5.18 eV (5.1 across c and 5.4 along c). The mean ε₁ first rises through zero at 3.07 eV, but with an ε₂ of 13 that is too damped to count as a plasmon. The lowest zero that is sharp, or has little loss, is the plasmon at 12.85 eV.", "The mean ε₂ of the transitions between bands is already over 1 at 0.3 eV, the lowest energy that is looked at, so no onset is given. A clear window, in which it stays under 1 just above the plasmon, is looked for only where the plasmon lies under 5 eV.", "At 633 nm, depending on the polarisation, it reflects 56% across c and 49% along c, a contrast of 7 points.", "The absorption of a small sphere of it in water has no strong, clear peak between 0.5 and 5 eV, but rises to 58 μm² per μm³ by 5 eV. The sphere's plasmon needs ε₁ near −3.5 and a small ε₂.", "From 2.14 eV to 4.90 eV, ε₁ is negative for one polarisation and positive for another. But to count as hyperbolic it has to be larger in size than ε₂ in both, and no such range is 0.05 eV wide. Within that stretch it comes nearest at 4.36 eV, where ε is −4.2 + 12i across c and 3.7 + 11i along c."]}, "run_times": {"this_property": ["r²SCAN single point with independent-particle optics (8 atoms, 1,728 k-points, 130 bands, k·p interpolation between the k-points, spin-polarised): 84 s on 16 vCPUs (AMD EPYC)."]}}